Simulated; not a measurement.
{"formula": "K4CaPu3O8", "space_group": "R-3m", "property": "relaxed structure and formation energy", "method": {"name": "r²SCAN+U (U = 1 eV on Pu)", "program": "dft", "known_error": "On 18 oxides and halides of Np and Pu in our tests, each left out of the fit of its elements' energies, it missed measured formation enthalpies by 0.04 eV per atom on average, but, partly against estimated enthalpies, it put some halides 0.05 to 0.27 too low."}, "notes": ["A learned potential took the relaxation's first steps, and DFT finished it. No distortion of lower symmetry was looked for, except any that an order of spins or orbitals brings, so the crystal may be unstable against one.", "The values with spin–orbit coupling rest on a further run, with no atom moved and the spins started along c. All the others leave it out.", "The hull is built from a list of measured and predicted phases of these elements, in the same method. Most of those were relaxed by a learned potential and then loosely by DFT, which in a few left the potential's cell as it was.", "The energies of the metals with a U, and of O₂, F₂ and Cl₂, each have a shift that is fitted to measured formation enthalpies.", "The density takes Pu's mass number as 244.", "The states at the Fermi level are averaged over about 0.1 eV.", "A label such as K1 counts that element's sites, in the structure's order.", "The formation energy is relative to bcc K, fcc Ca, Pu's fitted energy and O₂'s fitted energy.", "Our list of phases has no other structure of this formula, so none was compared.", "The moments on plutonium are the spins alone, without the orbital moment, which opposes the spin and is usually as large or larger. The real moments on plutonium, and their order, may be quite different, or they may vanish.", "Plutonium has no stable isotope, so this crystal is radioactive.", "The formation energy isn't corrected for spin–orbit coupling.", "r²SCAN+U can choose the wrong magnetic order, or give one to a crystal that really has none."], "caution": "Some of these results are doubtful; see the notes after them.", "structure": {"cell": {"a": 7.113, "c": 18.55}, "sites": [["K", "3a", 0, 0, 0], ["K", "9e", 0.5, 0, 0], ["Ca", "3b", 0, 0, 0.5], ["Pu", "9d", 0.5, 0, 0.5], ["O", "6c", 0, 0, 0.2301], ["O", "18h", 0.1608, 0.8392, 0.1036]], "relaxed_in": "r²SCAN+U (U = 1 eV on Pu)", "before_relaxation": {"source": "a calculated one from the Alexandria database", "space_group": "R-3m", "cell": {"a": 7.099, "c": 18.734}, "sites": [["K", "3a", 0, 0, 0], ["K", "9e", 0.5, 0, 0], ["Ca", "3b", 0, 0, 0.5], ["Pu", "9d", 0.5, 0, 0.5], ["O", "6c", 0, 0, 0.2301], ["O", "18h", 0.1601, 0.8399, 0.105]]}}, "values": {"formation_energy_eV_per_atom": -2.784, "energy_above_hull_meV_per_atom": 1, "band_gap_eV": 0.0, "states_at_fermi_level_per_eV_per_atom": 0.26, "unenhanced_sommerfeld_coefficient_mJ_per_K2_per_mol_of_atoms": 0.62, "density_g_per_cm3": 6.48, "volume_Å3_per_atom": 16.94, "magnetic_order": "ferromagnetic", "kind_of_order_is_decided_in_this_method": false, "net_moment_μB_per_formula_unit": 14.0, "band_gap_with_spin_orbit_eV": 0.0, "states_at_fermi_level_with_spin_orbit_per_eV_per_atom": 0.36, "dimensions_of_bonding": 3, "is_polar": false, "nearest_neighbours_Å": {"Pu–O": 2.33, "Ca–O": 2.43, "K–O": 2.76}, "neighbours": {"K1": "6 O at 2.76 Å [KO₆ octahedron, angles 77 to 103°]", "K2": "6 O (2 at 2.81 and 4 at 2.84 Å) [KO₆ octahedron, angles 78 to 102°]", "Ca": "6 O at 2.43 Å [CaO₆ octahedron, angles 81 to 99°]", "Pu": "6 O (4 at 2.33 and 2 at 2.37 Å) [PuO₆ octahedron, angles 82 to 98°]", "O1": "3 Pu at 2.37 Å and 3 K at 2.81 Å", "O2": "2 Pu at 2.33 Å, 1 Ca at 2.43 Å and 3 K (1 at 2.76 and 2 at 2.84 Å)"}, "shortest_distances_of_other_pairs_Å": {"K–K": 3.56, "Ca–Pu": 3.56, "Pu–Pu": 3.56, "K–Ca": 3.71, "K–Pu": 3.71}, "lowest_mixture_of_other_formulas": [{"formula": "K3CaPu2O6", "space_group": "C2/m", "share_of_atoms": 0.75, "formation_energy_eV_per_atom": -2.782, "structure_is_from": "Alexandria"}, {"formula": "KPuO2", "space_group": "R-3m", "share_of_atoms": 0.25, "formation_energy_eV_per_atom": -2.793, "structure_is_from": "Alexandria"}], "energy_above_that_mixture_meV_per_atom": 1}, "notes_on_the_results": {"notes": ["Through its 6 O, Ca shares edges with 6 Pu. Through its 6 O, Pu shares edges with 2 Ca and 4 Pu. That count leaves out K.", "The relaxed crystal is itself among the listed phases, one from Alexandria.", "The magnetic order is undecided, since the lowest states are too close to rank with confidence.", "An order of the f orbitals strains the crystal by up to 0.2%, which is averaged out in the structure that is given.", "Occupations of the f shells' natural orbitals, out of 1 for each spin, with U = 1 eV on Pu: Pu, majority 0.99 × 3, 0.98, 0.71, 0.12, 0.10 and minority 0.08, 0.06, 0.05, 0.03, 0.02 × 2, 0.00. These 5f orbitals are found without spin–orbit coupling, which would mix them, so the real states are combinations of them.", "The electrons with a U may settle in several states, and this is the lowest that a search found in this cell. The orbitals with a U have less symmetry than the starting structure, and the atoms were free to follow.", "Its Fermi level lies about 0.3 eV above a gap of about 0.4 eV, with 2 electrons between them for every 16 atoms, and about 0.4 eV below a gap of about 0.6 eV, with 1 hole between them for every 16 atoms.", "The crystal comes out as a metal with its U, which suits insulators: a U favours moments, and an order of charges or orbitals that would open a gap can be missed."]}, "run_times": {"relaxation_and_ground_state": ["The learned potential PET-OMat, first guess at the structure, which DFT may not use (16 atoms): 7 s on 4 vCPUs (AMD EPYC).", "r²SCAN+U single point, 6 runs (16 atoms, spin-polarised): from 41 s (3×3×3 k-mesh, light settings) to 2.2 min (50 k-points) on 4 vCPUs (Intel Xeon), summing to 9.0 min.", "r²SCAN+U single point, 12 runs (spin-polarised, light settings): from 35 s (16 atoms, 128 k-points) to 5.3 min (32 atoms, 64 k-points) on 16 vCPUs (Intel Xeon), summing to 26 min.", "r²SCAN+U search for the lowest filling of the orbitals, 3 runs (16 atoms, 2×2×2 k-mesh, spin-polarised, light settings): 49 s to 2.5 min each on 4 vCPUs (Intel Xeon), summing to 4.6 min.", "r²SCAN+U relaxation, 5 runs (16 atoms, spin-polarised): from 4.5 min (144 k-points, 5 steps) to 19 min (800 k-points, 2 steps) on 16 vCPUs (Intel Xeon), summing to 56 min.", "r²SCAN+U relaxation (32 atoms, 480 k-points, spin-polarised, 2 steps): 13 min on 32 vCPUs (Intel Xeon).", "r²SCAN+U single point with band energies, 2 runs (16 atoms, 960 k-points, spin-polarised): 4.7 min (bands at 5 k-points) and 7.8 min (bands at 242 k-points) on 16 vCPUs (Intel Xeon).", "r²SCAN+U single point with density of states (16 atoms, 4×4×4 k-mesh, 8×8×8 k-mesh for the density of states, spin-polarised): 84 s on 16 vCPUs (Intel Xeon).", "r²SCAN+U+SOC single point with density of states (16 atoms, 4×4×4 k-mesh, 8×8×8 k-mesh for the density of states): 20 min on 16 vCPUs (Intel Xeon).", "Together these used 39 vCPU-hours."]}}